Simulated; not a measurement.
{"title": "On fluorinated monoclinic ZrO₂(-111), with 18.0 F per nm², one Zr atom takes 2 dmae in exchange for the surface's halide", "sort": "ligand exchange", "process": "A model of a step in thermal atomic layer etching. Materials and reagents are varied systematically, so this pair needn't be a known or workable etch.", "surface": "fluorinated monoclinic ZrO₂(-111), with 18.0 F per nm². The reacting atom is one of the top Zr atoms, chosen for its bonds to F. As prepared it has 5 F and 3 O as neighbours, of which 1 F is terminal. But the starting surface here is a rebuilt form that a search found, 0.85 eV below the prepared one in r²SCAN+rVV10, in which the Zr atom has already come out onto the surface, 6.4 Å from its site, and has 6 F as neighbours. An O and an F have also traded sites 8 Å from that atom, which gives 0.2 eV of that gain.", "notation": "Each energy is that of its equation's right side less the left, so it's negative where energy is released. What isn't in square brackets is a gas. dmae is 2-dimethylaminoethoxide.", "series": [{"series": "On fluorides and fluorinated surfaces, a metal atom takes 2 dmae in exchange for the surface's halide", "what_changes": "the surface", "here": "fluorinated monoclinic ZrO₂(-111), with 18.0 F per nm²"}, {"series": "On fluorinated monoclinic ZrO₂(-111), with 18.0 F per nm², one Zr atom takes 2 of an anionic ligand in exchange for the surface's halide", "what_changes": "the ligand", "here": "dmae"}, {"series": "On fluorinated monoclinic ZrO₂(-111), with 18.0 F per nm², one Zr atom takes one dmae after another", "what_changes": "their number", "here": 2}], "method": {"slab": "The slab was cut from the bulk crystal, with 3 trilayers, of which the lowest is held. Some of the top layer's O were each exchanged for two F, at places that were sought with the learned potential PET-MAD and ranked in r²SCAN+rVV10. That layer is an oxyfluoride, with about a quarter of the F below the surface. Its back has the same ending, which is held too. For this record DFT relaxed all but the 48 held atoms of the slab's 132 (Zr₃₆O₄₈F₄₈), in a periodic cell of 11.97 by 12.18 Å at 114° (1.33 nm²) that is 30 Å high.", "dft": "Plane-wave PAW DFT in our DFT code, with a cutoff of 570 eV (around which the plane waves fade out), the Γ point alone, Gaussian smearing of 0.02 eV and a dipole correction. Each gas is one molecule in a box, at the same cutoff. Structures were converged on r²SCAN+rVV10's own forces, to 0.03 eV/Å unless a doubt says otherwise, by our optimiser, in which a learned potential only chooses the next point. Each energy is then a single point with a search for lower electronic states, magnetic ones included. The values in HSE06-D3(BJ), rev-vdW-DF2, RPBE and ωB97M-V are such single points on r²SCAN+rVV10's structures, and not those methods' own minima or saddles. RPBE has no dispersion term, so can put a state that dispersion binds, as it does a large adsorbed molecule, far too high.", "search": "Each changed surface was searched with the potential PET-MAD-S 1.6, learned from r²SCAN without spin, with D3(BJ) added, in 528 to 768 relaxations from random starts, short hot dynamics, ligands placed anew and hops of anions. Only forms in which every ligand is whole and bonded to the reacting atom, and no other metal atom has moved by over 1.6 Å, were counted. Those counts include a deeper search, from new starts and with more moves of anions, for the starting surface, the surface with 1 dmae on its Zr atom and 1 F fewer, the surface with 2 dmae on its Zr atom and 2 F fewer and the surface without its Zr atom and 4 F. The prepared surface stays the start unless DFT puts another form over 0.1 eV lower. A further search began from a form of the state before that DFT had relaxed. The vacancy was also searched without the limit on moves, which found nothing over 0.1 eV below the given form. More starts were then made from these states' forms and their relatives' (with other ligands, or more or fewer, on this slab or a like one), and most were first relaxed and ranked with a second learned potential. Such a start led DFT to the given form of [the starting surface], [the surface with 1 dmae on its Zr atom and 1 F fewer] and [the surface without its Zr atom and 4 F]. This record's counts and times leave out that ranking, and the starts that weren't kept. Molecules' shapes and spins were searched with the learned potential OrbMol-v2. DFT relaxed the lowest one or few of each, and its own lowest is given. A lower form may exist."}, "known_errors": ["This sort missed our check against the temperatures at which chlorosilanes and TiCl₄ begin to etch fluoride powders, which tests only an order. Over 17 cases, the energy of an atom's whole removal from one flat face in r²SCAN+rVV10 put 28 of 38 like pairs (74%) in the measured order, where the mark was 75% and chance gives 50%. Those cases rest on seven slabs, and no other ligand or sort of surface was tested.", "A search with twice the effort and another seed led DFT to a form of one of the changed surfaces over 0.1 eV lower in 11 of 46 repeated cases (by up to 1.33 eV). Those repeats were made without any deeper search. On halides, slabs with 1.5 to 2.1 times the atoms changed 12 cases' energies by 0.076 eV on average (2.1% of their mean size), and by at most 0.22. VASP, on the same structures and where it found the same total moments, changed 26 cases' energies by 0.035 eV on average (1.3% of their mean size), and by at most 0.18. A finer k-mesh changed 24 cases' energies by 0.007 eV on average (0.2% of their mean size), and by at most 0.08.", "With two or more ligands on the atom, one search alone can miss a far lower form. ", "Molecules and crystals passed our check of the changes between like cases, against measured or tabulated enthalpies, which include the vibrations that these energies lack. r²SCAN+rVV10's mean errors, with their shares of the enthalpies' mean size, were 0.17 eV (5%) for 19 sublimations of halides, 0.10 eV (9%) for 13 gaseous dimers and adducts, 0.31 eV (33%) for 9 gas reactions that each exchange two to four F for Cl (half of it from InF₃ alone) and 0.33 eV (35%) for 4 reactions that form gaseous acetylacetonates. In the first two groups its values mostly lie above the enthalpies. On r²SCAN+rVV10's structures the four shares were 4, 8, 50 and 52% in HSE06-D3(BJ); 11, 10, 39 and 46% in rev-vdW-DF2; 43, 42, 41 and 53% in RPBE; 4, 5, 35 and 24% in ωB97M-V.", "Energies are electronic ones, extrapolated to no smearing, with no zero-point, thermal or entropy terms and no spin–orbit coupling. They hold for this slab and coverage, and the slab's size wasn't varied for this case.", "These are differences between minima. No barrier was calculated, nor any decomposition of the ligands, and each gas is the one written molecule, though some would condense or form larger ones."], "doubts": ["Some of these results are doubtful; see the notes after them."], "values": [{"quantity": "energy to take up the last ligand from its acid", "definition": "[the surface with 1 dmae on its Zr atom and 1 F fewer] + Hdmae → [the surface with 2 dmae on its Zr atom and 2 F fewer] + HF", "eV": {"r²SCAN+rVV10": -0.43, "HSE06-D3(BJ)": -0.47, "rev-vdW-DF2": -0.32, "RPBE": 1.0, "ωB97M-V": -0.61}, "agreement": "The 4 methods with dispersion agree on the sign, and span 0.29 eV, or 67% of r²SCAN+rVV10's value. RPBE, without dispersion, has the opposite sign to r²SCAN+rVV10."}, {"quantity": "energy for the atom to leave with its ligands", "definition": "[the surface with 2 dmae on its Zr atom and 2 F fewer] → [the surface without its Zr atom and 4 F] + ZrF₂(dmae)₂", "eV": {"r²SCAN+rVV10": 4.01, "HSE06-D3(BJ)": 3.86, "rev-vdW-DF2": 3.13, "RPBE": -0.42, "ωB97M-V": 4.31}, "agreement": "The 4 methods with dispersion agree on the sign, and span 1.18 eV, or 29% of r²SCAN+rVV10's value. RPBE, without dispersion, has the opposite sign to r²SCAN+rVV10."}, {"quantity": "energy for the atom to leave as its plain halide", "definition": "[the starting surface] → [the surface without its Zr atom and 4 F] + ZrF₄", "eV": {"r²SCAN+rVV10": 2.66, "HSE06-D3(BJ)": 2.46, "rev-vdW-DF2": 2.09, "RPBE": 0.89, "ωB97M-V": 2.71}, "agreement": "The 4 methods with dispersion agree on the sign, and span 0.62 eV, or 23% of r²SCAN+rVV10's value. RPBE, without dispersion, has the same sign as r²SCAN+rVV10."}, {"quantity": "energy of the whole removal from this site", "definition": "[the starting surface] + 2 Hdmae → [the surface without its Zr atom and 4 F] + ZrF₂(dmae)₂ + 2 HF", "eV": {"r²SCAN+rVV10": 2.36, "HSE06-D3(BJ)": 2.26, "rev-vdW-DF2": 1.96, "RPBE": 1.64, "ωB97M-V": 2.35}, "agreement": "The 4 methods with dispersion agree on the sign, and span 0.40 eV, or 17% of r²SCAN+rVV10's value. RPBE, without dispersion, has the same sign as r²SCAN+rVV10."}], "notes": ["With 1 dmae, 1 of the surface's own O has changed site. That state's energy includes this, on which the methods can differ much.", "With 1 dmae, the Zr atom has moved 6.5 Å from its place in the rebuilt surface.", "With 2 dmae, 1 of the surface's own O has changed site. That state's energy includes this, on which the methods can differ much.", "With 2 dmae, the Zr atom has moved 6.6 Å from its place in the rebuilt surface."], "states": {"about": "All of these are r²SCAN+rVV10's, unless a key names another method. An atom's number is its place in the cell, and a bonded neighbour is any atom within about 1.3 times the sum of the covalent radii. A slab's gap and edges are those of the whole thin slab at its k-points, surface states and underside included, so they aren't the material's own. Where a molecule has no bound empty level, its LUMO is a state of its box. The dipole is the whole cell's, and is positive where its positive end is on top. Numbers differ from state to state. Positions are those of the reacting atom, its ligands and their bonded neighbours, or of the atoms around a vacancy, with the vacuum along +z.", "each": [{"state": "the starting surface", "formula": "Zr₃₆O₄₈F₄₈", "other_starts_relaxed_by_dft_lie_higher_by_eV": [0.19, 0.33, 0.33, 0.37, 0.37, 0.43, 0.43, 0.85], "bonded_neighbours_Å": {"Zr112": "F128 1.89, F131 1.89, F95 1.90, F124 2.22, F130 2.22, F127 2.24"}, "bonds_that_tie_it_to_the_surface_Å": {"Zr112": [2.22, 2.22, 2.24]}, "bader_charges_e": {"Zr112": 2.82}, "gap_eV": {"r²SCAN+rVV10": 4.6, "HSE06-D3(BJ)": 5.74}, "band_edges_from_the_vacuum_eV": {"r²SCAN+rVV10": {"highest_filled": -9.79, "lowest_empty": -5.18}, "HSE06-D3(BJ)": {"highest_filled": -10.65, "lowest_empty": -4.91}}, "dipole_e_Å": -0.2, "positions_Å": "F95 0.27 -3.77 18.82; Zr112 -0.48 -2.16 18.16; F124 -1.20 -0.70 16.65; F127 0.88 -2.41 16.40; F128 -1.99 -1.82 19.26; F130 -1.85 -3.40 16.92; F131 0.73 -0.84 18.77"}, {"state": "the surface with 1 dmae on its Zr atom and 1 F fewer", "formula": "Zr₃₆C₄H₁₀NO₄₉F₄₇", "other_starts_relaxed_by_dft_lie_higher_by_eV": [0.39, 0.53, 0.77, 1.08, 1.09, 1.09, 1.23, 1.25, 1.66], "bonded_neighbours_Å": {"Zr111": "F131 1.91, F127 2.03, F124 2.09, F120 2.17, O132 2.10, O108 2.37, N135 2.41"}, "bonds_that_tie_it_to_the_surface_Å": {"Zr111": [2.03, 2.09, 2.17, 2.37]}, "ligands'_bonds_to_metal_atoms_Å": ["dmae: O132–Zr111 2.10, O132–Zr113 2.21, N135–Zr111 2.41"], "rise_from_its_starting_place_Å": -0.8, "bader_charges_e": {"Zr111": 2.75, "O132": -1.21, "N135": -1.1, "sum over the ligands": -0.45}, "gap_eV": {"r²SCAN+rVV10": 4.6, "HSE06-D3(BJ)": 5.68}, "dipole_e_Å": 1.26}, {"state": "the surface with 2 dmae on its Zr atom and 2 F fewer", "formula": "Zr₃₆C₈H₂₀N₂O₅₀F₄₆", "other_starts_relaxed_by_dft_lie_higher_by_eV": [0.21, 0.29, 1.13, 1.2, 2.3, 2.4, 2.45, 2.65], "bonded_neighbours_Å": {"Zr112": "F130 1.92, F101 2.09, F95 2.30, O131 2.10, O147 2.12, O109 2.43, N134 2.59, N150 2.67"}, "bonds_that_tie_it_to_the_surface_Å": {"Zr112": [2.09, 2.3, 2.43]}, "ligands'_bonds_to_metal_atoms_Å": ["dmae: O131–Zr112 2.10, O131–Zr114 2.19, N134–Zr112 2.59", "dmae: O147–Zr104 2.19, O147–Zr112 2.12, N150–Zr112 2.67"], "rise_from_its_starting_place_Å": -0.7, "bader_charges_e": {"Zr112": 2.71, "O131": -1.21, "N134": -1.07, "O147": -1.23, "N150": -1.07, "sum over the ligands": -1.04}, "gap_eV": {"r²SCAN+rVV10": 4.06, "HSE06-D3(BJ)": 5.07}, "band_edges_from_the_vacuum_eV": {"r²SCAN+rVV10": {"highest_filled": -6.7, "lowest_empty": -2.64}, "HSE06-D3(BJ)": {"highest_filled": -7.42, "lowest_empty": -2.35}}, "dipole_e_Å": 1.64, "positions_Å": "F95 -4.33 3.05 16.37; F101 -4.29 0.69 16.40; Zr104 -7.38 3.43 14.68; O109 -6.25 1.53 15.08; Zr112 -5.80 1.66 17.46; Zr114 -7.65 -0.20 15.02; F130 -4.80 2.34 18.95; O131 -7.28 0.21 17.14; C132 -7.58 -0.81 18.11; C133 -6.29 -1.48 18.54; N134 -5.27 -0.45 18.87; C135 -5.30 -0.18 20.32; C136 -3.92 -0.97 18.56; H137 -8.27 -1.55 17.68; H138 -8.09 -0.34 18.95; H139 -5.92 -2.12 17.74; H140 -6.48 -2.13 19.41; H141 -4.95 -1.06 20.87; H142 -6.32 0.03 20.63; H143 -4.67 0.67 20.54; H144 -3.69 -1.82 19.20; H145 -3.87 -1.29 17.52; H146 -3.18 -0.18 18.72; O147 -6.90 3.36 16.82; C148 -7.26 4.42 17.72; C149 -7.26 3.90 19.14; N150 -7.68 2.48 19.17; C151 -7.71 2.08 20.58; C152 -9.05 2.35 18.63; H153 -6.53 5.24 17.63; H154 -8.24 4.80 17.44; H155 -7.95 4.50 19.74; H156 -6.27 3.95 19.59; H157 -8.39 2.74 21.14; H158 -6.71 2.16 21.01; H159 -8.08 1.06 20.68; H160 -9.37 1.30 18.67; H161 -9.75 2.95 19.22; H162 -9.10 2.68 17.60"}, {"state": "Hdmae", "formula": "C₄H₁₁NO", "bonded_neighbours_Å": {"H1": "O2 0.97"}, "bader_charges_e": {"H1": 0.57, "O2": -1.14, "N5": -1.05}}, {"state": "HF", "formula": "HF", "bonded_neighbours_Å": {"H1": "F2 0.92"}, "bader_charges_e": {"H1": 0.72, "F2": -0.72}}, {"state": "the surface without its Zr atom and 4 F", "formula": "Zr₃₅O₄₈F₄₄", "other_starts_relaxed_by_dft_lie_higher_by_eV": [0.06, 0.09, 0.1, 0.12, 0.15, 1.17, 1.21, 1.3, 1.33, 1.37], "bonded_neighbours_Å": {"F123": "Zr105 1.89", "F126": "Zr111 1.89", "F121": "Zr102 1.89", "Zr105": "F123 1.89, F99 2.23, O92 2.12, O109 2.15, O89 2.19, O86 2.23, O79 2.25", "F124": "Zr106 1.90", "Zr112": "F127 1.88, F117 2.12, F100 2.24, F114 2.41, O85 2.06, O109 2.15, O89 2.16", "Zr106": "F124 1.90, F119 2.19, O88 2.11, O108 2.13, O85 2.16, O91 2.25, O80 2.30"}, "gap_eV": {"r²SCAN+rVV10": 4.55, "HSE06-D3(BJ)": 5.69}, "dipole_e_Å": 0.01, "positions_Å": "Zr105 8.45 9.46 14.56; Zr106 14.61 13.20 14.60; Zr112 11.37 10.92 15.24; F121 5.50 10.90 16.69; F123 8.24 9.57 16.44; F124 14.81 12.93 16.47; F126 4.81 7.33 17.01"}, {"state": "ZrF₂(dmae)₂", "formula": "ZrC₈H₂₀N₂O₂F₂", "other_starts_relaxed_by_dft_lie_higher_by_eV": [0.05], "bonded_neighbours_Å": {"Zr1": "F3 1.94, F2 1.96, O4 1.99, O20 2.00, N23 2.52, N7 2.53"}, "bader_charges_e": {"Zr1": 2.67, "F2": -0.75, "F3": -0.73, "O4": -1.21, "N7": -1.08, "O20": -1.22, "N23": -1.08}, "homo_lumo_gap_eV": {"r²SCAN+rVV10": 5.46, "HSE06-D3(BJ)": 6.37}, "positions_Å": "Zr1 10.37 9.39 9.03; F2 9.83 10.52 10.54; F3 11.28 7.90 9.87; O4 11.99 10.12 8.13; C5 12.07 11.11 7.14; C6 10.66 11.44 6.66; N7 9.75 11.53 7.82; C8 10.08 12.70 8.64; C9 8.37 11.62 7.36; H10 12.67 10.76 6.29; H11 12.57 12.00 7.54; H12 10.29 10.62 6.04; H13 10.64 12.36 6.06; H14 10.01 13.63 8.05; H15 11.09 12.61 9.05; H16 9.39 12.75 9.48; H17 8.20 12.52 6.75; H18 8.12 10.74 6.78; H19 7.71 11.68 8.23; O20 9.32 8.61 7.52; C21 8.27 7.69 7.58; C22 8.20 7.10 8.98; N23 8.38 8.18 9.97; C24 7.21 9.06 10.01; C25 8.63 7.64 11.31; H26 8.41 6.89 6.85; H27 7.31 8.18 7.32; H28 9.04 6.41 9.12; H29 7.26 6.55 9.15; H30 7.03 9.49 9.02; H31 7.41 9.87 10.71; H32 6.31 8.52 10.32; H33 7.76 7.07 11.67; H34 9.50 6.99 11.27; H35 8.83 8.46 11.99"}, {"state": "ZrF₄", "formula": "ZrF₄", "bonded_neighbours_Å": {"Zr1": "F5 1.90, F3 1.90, F2 1.90, F4 1.90"}, "bader_charges_e": {"Zr1": 2.75, "F5": -0.69}}]}, "notes_on_the_results": {"doubts": ["In the surface with 1 dmae on its Zr atom and 1 F fewer, 3 atoms that lay over 6 Å from the site have moved by over 0.9 Å, so its energy includes a wider rearrangement, and may depend on the cell.", "In the surface with 2 dmae on its Zr atom and 2 F fewer, 4 atoms that lay over 6 Å from the site have moved by over 0.9 Å, so its energy includes a wider rearrangement, and may depend on the cell."]}, "run_times": ["r²SCAN+rVV10 relaxation in our DFT code, with the learned potential PET-MAD choosing the steps, 49 runs (127 to 162 atoms): 41 to 286 s each on 16 vCPUs (AMD EPYC, AMD EPYC 9755, Intel Xeon, Intel Xeon 6975P-C).", "r²SCAN+rVV10 single point in our DFT code, with a search for lower electronic states, 49 runs (127 to 162 atoms): 79 to 388 s each on 16 vCPUs (AMD EPYC, AMD EPYC 9755, Intel Xeon, Intel Xeon Platinum 8259CL).", "search for low forms with the learned potential PET-MAD and D3(BJ), 12 runs (127 to 162 atoms): 1,004 to 5,855 s each on 16 vCPUs (AMD EPYC, Intel Xeon).", "search for low forms with the learned potential PET-MAD and D3(BJ), 2 runs (132 atoms): 2,909 to 4,368 s each on 32 vCPUs (AMD EPYC, Intel Xeon).", "rev-vdW-DF2 single point in our DFT code, with a search for lower electronic states, 5 runs (127 to 162 atoms): 92 to 219 s each on 16 vCPUs (AMD EPYC, AMD EPYC 9755).", "RPBE single point in our DFT code, with a search for lower electronic states, 5 runs (127 to 162 atoms): 79 to 139 s each on 16 vCPUs (AMD EPYC 9755).", "HSE06-D3(BJ) single point in our DFT code, with a search for lower electronic states, 5 runs (127 to 162 atoms): 18 to 26 s each on one H100.", "ωB97M-V single point in our DFT code, with a search for lower electronic states, 5 runs (127 to 162 atoms): 46 to 65 s each on one H100.", "search for a molecule's low forms with the learned potential OrbMol-v2, 4 runs (2 to 35 atoms): 13 to 103 s each on 8 vCPUs (AMD EPYC, Intel Xeon).", "r²SCAN+rVV10 relaxation of a molecule in our DFT code, with the learned potential OrbMol-v2 choosing the steps, 5 runs (2 to 35 atoms): 12 to 97 s each on 16 vCPUs (AMD EPYC, Intel Xeon).", "r²SCAN+rVV10 single point of a molecule in our DFT code, with a search for lower electronic states, 3 runs (2 to 17 atoms): 32 to 51 s each on 8 vCPUs (AMD EPYC).", "rev-vdW-DF2 single point of a molecule in our DFT code, with a search for lower electronic states, 3 runs (2 to 17 atoms): 18 to 31 s each on 8 vCPUs (AMD EPYC).", "RPBE single point of a molecule in our DFT code, with a search for lower electronic states, 3 runs (2 to 17 atoms): 9 to 18 s each on 8 vCPUs (AMD EPYC).", "HSE06-D3(BJ) single point of a molecule in our DFT code, with a search for lower electronic states, 2 runs (5 to 17 atoms): 12 to 17 s each on one H200.", "ωB97M-V single point of a molecule in our DFT code, with a search for lower electronic states, 2 runs (5 to 17 atoms): 14 to 19 s each on one H200.", "HSE06-D3(BJ) single point of a molecule in our DFT code, with a search for lower electronic states (2 atoms): 19 s on 8 vCPUs (AMD EPYC).", "ωB97M-V single point of a molecule in our DFT code, with a search for lower electronic states (2 atoms): 66 s on 8 vCPUs (AMD EPYC).", "r²SCAN+rVV10 single point of a molecule in our DFT code, with a search for lower electronic states, 2 runs (35 atoms): 110 to 199 s each on 16 vCPUs (AMD EPYC, Intel Xeon).", "rev-vdW-DF2 single point of a molecule in our DFT code, with a search for lower electronic states (35 atoms): 43 s on 16 vCPUs (AMD EPYC).", "RPBE single point of a molecule in our DFT code, with a search for lower electronic states (35 atoms): 40 s on 16 vCPUs (Intel Xeon).", "HSE06-D3(BJ) single point of a molecule in our DFT code, with a search for lower electronic states (35 atoms): 176 s on 16 vCPUs (Intel Xeon).", "ωB97M-V single point of a molecule in our DFT code, with a search for lower electronic states (35 atoms): 500 s on 16 vCPUs (Intel Xeon)."]}